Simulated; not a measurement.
{"formula": "Rb2NaTiF6", "space_group": "Immm", "property": "Bader charges", "method": {"name": "r²SCAN+U (U = 1.4 eV on Ti), with Bader's analysis of the density", "program": "our DFT code", "known_error": "In our tests on over 100 crystals, our DFT code's and VASP's mean charges of an element differed by 0.01 e in the median, and by about 0.3 e at most, in perchlorates, where our DFT code's match a calculation with all the electrons."}, "notes": ["A Bader charge is not an oxidation state: in a salt it's usually smaller, and in an alloy it also counts how the atoms share the space.", "Our own script averages the atoms' charges, and gives any maximum of the density on a bond between two like atoms of a non-metal or metalloid to those atoms.", "The remaining notes are on the crystal's structure and ground state.", "In our tests on five chlorides and bromides, the gap in r²SCAN with a U was up to 1.5 eV too narrow. We have tested no fluoride, whose gap may be several eV too narrow.", "r²SCAN+U can choose the wrong magnetic order, or give one to a crystal that really has none.", "A U can give moments to a compound with one d electron that really has none, as it does the metal SrVO₃, and VO₂, whose ions really pair.", "With a U, an order of the d orbitals can distort a crystal far more than it really does."], "caution": "The crystal's structure or ground state is in some doubt; see the notes after the results.", "values": {"mean_charges_e": {"Rb": 0.91, "Na": 0.9, "Ti": 2.19, "F": -0.82}, "mean_basin_volumes_Å3": {"Rb": 23.8, "Na": 7.8, "Ti": 7.9, "F": 15.1}}, "structure": {"cell": {"a": 5.943, "b": 6.047, "c": 8.558}, "sites": [["Rb", "4i", 0, 0, 0.2512], ["Na", "2b", 0, 0.5, 0.5], ["Ti", "2d", 0.5, 0, 0.5], ["F", "4j", 0.5, 0, 0.2653], ["F", "8n", 0.2294, 0.2649, 0]], "relaxed_in": "r²SCAN+U (U = 1.4 eV on Ti)", "starting_structure": "a calculated one from the Materials Project"}, "ground_state": {"method": "r²SCAN+U", "program": "our DFT code", "energy_above_hull_meV_per_atom": 0, "magnetic_order": "ferromagnetic", "kind_of_order_is_decided_in_this_method": false}, "notes_on_the_results": {"notes": ["The remaining notes are on the crystal's structure and ground state.", "The crystal's relaxation began in space group Fm-3m with 10 atoms in the primitive cell, and didn't keep that symmetry.", "The magnetic order is undecided, since the lowest states are too close to rank with confidence.", "The gap depends on the order: in r²SCAN+U and on the same k-points, another state, with opposed spins and no net moment, has a gap that is 0.05 eV wider."]}, "run_times": {"this_property": ["Our DFT code, r²SCAN+U single point with Bader charges (10 atoms, 288 k-points, spin-polarised): 30 s on 4 vCPUs (AMD EPYC)."]}}